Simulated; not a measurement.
{"material": "amorphous SiO₂/largely crystalline HfO₂ with an oxide layer of 75% Sr and 25% Ge", "family": "dipole layers between amorphous silica and largely crystalline hafnia", "design": {"dopant": "Ge", "codopant": "Sr", "share": 75}, "added_cations_1e14_per_cm2": {"Ge": 1.81, "Sr": 5.44}, "method": "Learned potentials made this structure. NEP89 quenched the two films, and PET-MAD relaxed them, and then, with every mass set to 25 u, melted the middle of the stack at 5000 K, held it at 3200 K for 4.5 ps, cooled it to 1400 K in 9 ps and then to 100 K, and relaxed it. r²SCAN at 500 eV (PAW, Γ point, dipole correction) then relaxed it for up to 12 steps, towards 0.12 eV/Å. Atoms tagged 0 stayed where the potentials put them, and those tagged 2 moved as one body. The undoped stacks' and crystalline oxides' values were calculated beforehand in the DFT code, with the same PAW files. A threshold shift is the vacuum step of a blank, which is the same stack with a layer of HfO₂, less this stack's.", "check_against_measurements": "This method missed its check: for six elements, differences between mean shifts were 0.32 V off, where 0.25 was allowed and predicting no change gives 0.44. That supports a large change's direction, and not its size. The other quantities are unchecked. No measured shift was compared for Ge. Measured with Sr alone, in other stacks: the most negative of five caps of unknown dose (Kirsch et al., Applied Physics Letters, 2008), whose shifts were 0.25 to 0.6 V in size (Sivasubramani et al., VLSI Symposium 2007).", "limits": "There is no silicon channel, gate metal or fixed charge, and the layer was put at the interface by hand. The potentials have no explicit long-range electrostatics. PET-MAD's energies favour large dipoles more than r²SCAN's do, so it probably exaggerates differences between layers. The slab's free faces can set its gap. The melt's height is fixed by an assumed volume for each oxide, which the added thickness mostly repeats.", "note": "This is one small glass. Its step scatters from glass to glass by 0.6 to 1.2 V, depending on the layer, so only the mean of many is a prediction. A state's shares are as the DFT code divides it among the atoms, and another division would give other shares.", "zero_of_the_shifts": "The blank only adds HfO₂ to HfO₂, which should shift nothing, yet its vacuum step lies 0.26 ± 0.05 V from that of the stack with no layer, for an unknown cause. So the zero of these shifts is unsure by about that much, and those from the blank were mostly more negative than the measured ones.", "threshold_shift_of_all_cells_V": {"mean": -0.923, "standard_error": 0.083, "cells": 128, "mean_from_the_stack_with_no_layer": -0.659}, "r2SCAN": {"vacuum_step_hafnia_less_silica_eV": 0.701, "slab_gap_eV": 3.159, "highest_filled_state_shares": {"Si": 0.02, "O": 0.94, "Hf": 0.02, "Ge": 0.0, "Sr": 0.01}, "lowest_empty_state_shares": {"Si": 0.23, "O": 0.71, "Hf": 0.0, "Ge": 0.01, "Sr": 0.05}, "threshold_shift_V": -2.181, "largest_force_left_eV_per_angstrom": 0.084, "dopants": {"Ge": {"effective_coordination_number": 3.96, "oxygen_bond_angstrom": 1.753, "share_of_its_oxygens_on_Si": 0.43, "share_of_its_oxygens_on_Hf": 0.43}, "Sr": {"effective_coordination_number": 4.26, "oxygen_bond_angstrom": 2.49, "share_of_its_oxygens_on_Si": 0.65, "share_of_its_oxygens_on_Hf": 0.5}}, "Si_O_Si_bridges": 39, "oxygens_on_one_Si": 18, "O_O_bonds": 0}, "structure_from_the_learned_potentials": {"cell_angstrom": [10.5, 10.5, 29.0], "elements": "Si O Si O O O O O O Si O O Si O O O Si O O O Si O O O Si O O O O O Si O Si Si Si Si Si Si O O O O O Si Si O O O Si O O Si O Si Si O O Si O Si O O O O Si O O O O O Si O O Hf O O O O O O O O Hf Hf O Hf O O Hf O O O O O O O O O Hf Hf Hf Hf Hf Hf Hf O Hf O O O O O Hf Hf Hf Hf O O O Hf O O O Hf O O O Hf O O O O O Hf Hf O O O O Hf O Hf O O O Ge O O Sr Sr O O O Sr O Sr Sr O Sr O O Ge", "tags": "001010011000010001111111000001010000111000110110110101100110010001101110211221221112112121212112221212111221111211212211222211222212122112121221111111111111111111", "positions_angstrom": [[4.132, 8.754, 5.836], [2.688, 8.373, 5.134], [0.268, 2.183, 11.076], [7.721, 10.191, 6.197], [0.349, 8.161, 10.832], [3.812, 10.216, 6.444], [1.936, 1.716, 5.954], [3.648, 0.045, 10.366], [9.205, 3.12, 15.704], [5.612, 3.394, 6.548], [0.353, 2.418, 8.044], [10.269, 0.332, 6.55], [8.254, 7.881, 8.372], [9.69, 3.032, 10.144], [8.756, 3.938, 7.807], [3.432, 5.638, 8.254], [9.342, 2.672, 8.638], [6.81, 2.018, 10.304], [3.999, 8.517, 12.132], [5.51, 4.761, 13.122], [4.23, 9.01, 10.633], [6.768, 6.667, 11.957], [10.101, 5.708, 11.506], [1.627, 6.067, 9.926], [0.407, 1.832, 6.506], [3.043, 1.366, 8.224], [9.001, 9.326, 8.354], [4.945, 4.82, 6.125], [0.233, 7.231, 5.456], [10.145, 0.743, 11.192], [9.237, 6.753, 5.894], [3.335, 8.099, 9.601], [8.638, 3.799, 6.18], [2.546, 6.866, 8.879], [3.883, 5.871, 6.699], [1.753, 7.31, 5.982], [0.812, 6.729, 11.211], [8.687, 4.316, 16.64], [1.83, 2.021, 10.526], [9.83, 2.774, 5.679], [2.514, 5.866, 5.804], [5.71, 3.415, 8.152], [3.604, 0.229, 15.055], [3.309, 1.852, 15.341], [7.04, 8.724, 5.978], [4.256, 2.734, 10.24], [2.646, 2.701, 14.068], [8.46, 1.379, 8.16], [5.849, 3.13, 9.775], [0.181, 3.209, 12.354], [4.424, 7.41, 6.724], [7.942, 9.2, 13.972], [5.634, 8.903, 5.174], [7.085, 8.039, 11.176], [9.707, 4.605, 12.603], [9.16, 6.843, 7.517], [8.917, 5.226, 5.466], [3.248, 1.546, 9.837], [8.005, 7.554, 9.906], [3.354, 1.25, 6.655], [6.888, 8.104, 7.5], [1.942, 6.636, 12.442], [7.098, 3.296, 5.883], [4.581, 2.198, 6.144], [8.854, 0.055, 7.31], [0.111, 1.187, 14.208], [8.093, 4.305, 12.398], [1.863, 7.658, 7.601], [7.716, 9.059, 12.26], [5.819, 8.802, 10.423], [6.628, 5.042, 12.023], [8.114, 7.74, 5.231], [9.083, 1.547, 23.811], [6.424, 8.72, 18.341], [7.434, 6.85, 18.325], [6.274, 1.545, 23.862], [9.084, 5.05, 23.809], [7.813, 8.584, 20.256], [1.344, 3.296, 22.05], [3.839, 8.546, 23.812], [10.253, 4.878, 14.053], [7.781, 4.921, 20.187], [3.276, 9.213, 16.206], [10.378, 10.294, 23.438], [8.369, 1.529, 20.141], [3.99, 3.53, 19.696], [3.834, 1.552, 23.807], [4.945, 8.23, 19.63], [7.712, 1.547, 22.339], [5.71, 3.085, 18.852], [3.875, 6.795, 21.853], [4.612, 2.448, 15.989], [9.09, 8.548, 23.812], [7.145, 4.9, 16.417], [2.303, 6.616, 18.014], [3.831, 5.05, 23.813], [6.273, 5.045, 23.863], [3.869, 3.303, 21.853], [6.622, 4.852, 18.486], [5.128, 6.796, 23.438], [3.396, 6.859, 19.647], [2.463, 5.048, 22.337], [9.288, 3.337, 19.754], [9.007, 6.812, 19.707], [1.222, 4.903, 18.016], [6.594, 3.297, 22.049], [10.381, 6.796, 23.434], [0.354, 0.395, 18.998], [5.637, 0.054, 18.813], [8.068, 9.878, 17.829], [1.874, 1.753, 16.245], [9.12, 3.295, 21.855], [0.617, 3.11, 14.896], [1.762, 1.531, 18.264], [7.711, 5.047, 22.338], [3.954, 10.09, 19.727], [9.123, 10.295, 21.854], [1.025, 5.047, 23.86], [9.716, 5.489, 17.089], [9.151, 10.127, 19.525], [1.024, 1.546, 23.866], [6.28, 8.548, 23.864], [6.598, 10.296, 22.046], [5.124, 3.297, 23.436], [9.591, 9.065, 14.17], [3.004, 1.542, 20.052], [6.599, 6.798, 22.052], [5.131, 10.295, 23.437], [1.347, 10.297, 22.05], [3.874, 10.293, 21.855], [10.033, 8.234, 18.934], [9.124, 6.798, 21.852], [2.596, 5.046, 20.269], [2.466, 8.548, 22.338], [2.46, 1.547, 22.339], [2.76, 3.436, 18.21], [4.855, 5.467, 19.142], [1.35, 6.798, 22.044], [2.551, 8.611, 20.272], [10.374, 3.295, 23.439], [0.339, 2.979, 18.596], [7.716, 8.547, 22.34], [1.031, 8.545, 23.861], [2.973, 10.269, 17.95], [10.311, 5.242, 19.654], [0.547, 10.046, 14.364], [7.452, 7.95, 14.828], [7.409, 0.164, 14.296], [5.679, 6.505, 15.099], [0.806, 9.894, 9.602], [5.096, 8.447, 16.813], [8.227, 3.473, 18.035], [1.628, 9.502, 13.057], [3.315, 4.199, 12.398], [3.397, 7.709, 14.692], [6.603, 1.513, 16.921], [9.601, 7.903, 16.463], [1.204, 9.263, 15.808], [7.967, 1.359, 12.322], [6.104, 4.561, 10.54], [1.385, 4.387, 16.14], [2.656, 8.111, 13.188]]}, "structure_after_r2SCAN": {"cell_angstrom": [10.5, 10.5, 29.0], "elements": "Si O Si O O O O O O Si O O Si O O O Si O O O Si O O O Si O O O O O Si O Si Si Si Si Si Si O O O O O Si Si O O O Si O O Si O Si Si O O Si O Si O O O O Si O O O O O Si O O Hf O O O O O O O O Hf Hf O Hf O O Hf O O O O O O O O O Hf Hf Hf Hf Hf Hf Hf O Hf O O O O O Hf Hf Hf Hf O O O Hf O O O Hf O O O Hf O O O O O Hf Hf O O O O Hf O Hf O O O Ge O O Sr Sr O O O Sr O Sr Sr O Sr O O Ge", "tags": "001010011000010001111111000001010000111000110110110101100110010001101110211221221112112121212112221212111221111211212211222211222212122112121221111111111111111111", "positions_angstrom": [[4.132, 8.754, 5.836], [2.688, 8.373, 5.134], [0.157, 2.132, 11.091], [7.721, 10.191, 6.197], [0.113, 8.006, 10.683], [3.812, 10.216, 6.444], [1.936, 1.716, 5.954], [3.538, 0.048, 10.379], [8.844, 3.07, 15.551], [5.612, 3.394, 6.548], [0.353, 2.418, 8.044], [10.269, 0.332, 6.55], [8.254, 7.881, 8.372], [9.656, 3.031, 10.138], [8.756, 3.938, 7.807], [3.432, 5.638, 8.254], [9.342, 2.672, 8.638], [6.744, 2.002, 10.337], [3.798, 8.568, 12.173], [5.331, 4.724, 13.064], [4.115, 9.023, 10.682], [6.61, 6.638, 11.902], [10.026, 5.534, 11.381], [1.572, 6.021, 9.835], [0.407, 1.832, 6.506], [3.043, 1.366, 8.224], [9.001, 9.326, 8.354], [4.945, 4.82, 6.125], [0.233, 7.231, 5.456], [10.02, 0.701, 11.148], [9.237, 6.753, 5.894], [3.234, 8.111, 9.643], [8.638, 3.799, 6.18], [2.546, 6.866, 8.879], [3.883, 5.871, 6.699], [1.753, 7.31, 5.982], [0.679, 6.617, 11.092], [8.267, 4.172, 16.572], [1.741, 2.003, 10.546], [9.83, 2.774, 5.679], [2.514, 5.866, 5.804], [5.71, 3.415, 8.152], [3.216, 0.053, 15.004], [2.945, 1.675, 15.309], [7.04, 8.724, 5.978], [4.187, 2.729, 10.234], [2.325, 2.556, 14.037], [8.46, 1.379, 8.16], [5.791, 3.108, 9.781], [-0.025, 3.104, 12.392], [4.424, 7.41, 6.724], [7.647, 9.096, 13.948], [5.634, 8.903, 5.174], [6.954, 8.007, 11.14], [9.56, 4.556, 12.563], [9.16, 6.843, 7.517], [8.917, 5.226, 5.466], [3.169, 1.554, 9.844], [7.897, 7.553, 9.881], [3.354, 1.25, 6.655], [6.888, 8.104, 7.5], [1.796, 6.587, 12.327], [7.098, 3.296, 5.883], [4.581, 2.198, 6.144], [8.854, 0.055, 7.31], [-0.257, 1.057, 14.14], [7.941, 4.302, 12.379], [1.863, 7.658, 7.601], [7.543, 9.025, 12.232], [5.679, 8.776, 10.419], [6.477, 5.021, 11.997], [8.114, 7.74, 5.231], [8.57, 1.354, 23.755], [5.99, 8.538, 18.353], [6.974, 6.659, 18.263], [5.761, 1.351, 23.805], [8.571, 4.856, 23.753], [7.31, 8.395, 20.195], [0.831, 3.102, 21.994], [3.326, 8.352, 23.756], [10.115, 4.875, 13.995], [7.287, 4.721, 20.113], [2.9, 9.057, 16.193], [9.865, 10.1, 23.382], [7.886, 1.341, 20.057], [3.532, 3.349, 19.653], [3.321, 1.358, 23.751], [4.469, 8.04, 19.589], [7.198, 1.353, 22.282], [5.264, 2.902, 18.822], [3.362, 6.601, 21.796], [4.259, 2.249, 15.951], [8.577, 8.354, 23.756], [6.728, 4.743, 16.341], [1.829, 6.462, 17.981], [3.318, 4.856, 23.757], [5.76, 4.852, 23.807], [3.356, 3.109, 21.796], [6.151, 4.67, 18.412], [4.615, 6.602, 23.382], [2.93, 6.676, 19.612], [1.95, 4.854, 22.28], [8.809, 3.146, 19.697], [8.527, 6.615, 19.668], [0.788, 4.728, 18.045], [6.081, 3.103, 21.993], [9.868, 6.603, 23.378], [-0.143, 0.224, 18.866], [5.179, -0.134, 18.812], [7.623, 9.691, 17.802], [1.496, 1.594, 16.184], [8.607, 3.101, 21.799], [0.3, 3.019, 14.876], [1.315, 1.355, 18.215], [7.198, 4.853, 22.282], [3.479, 9.895, 19.699], [8.61, 10.101, 21.798], [0.511, 4.853, 23.804], [9.293, 5.331, 17.065], [8.696, 9.946, 19.499], [0.511, 1.352, 23.809], [5.767, 8.354, 23.808], [6.084, 10.102, 21.99], [4.61, 3.103, 23.38], [9.282, 8.926, 14.161], [2.516, 1.35, 19.995], [6.086, 6.604, 21.996], [4.618, 10.101, 23.38], [0.834, 10.103, 21.994], [3.361, 10.099, 21.799], [9.575, 8.046, 18.946], [8.611, 6.604, 21.796], [2.095, 4.853, 20.188], [1.953, 8.354, 22.282], [1.947, 1.353, 22.283], [2.328, 3.238, 18.164], [4.386, 5.276, 19.072], [0.837, 6.604, 21.988], [2.066, 8.425, 20.211], [9.861, 3.101, 23.382], [-0.106, 2.804, 18.57], [7.203, 8.353, 22.283], [0.518, 8.351, 23.805], [2.539, 10.106, 17.897], [9.821, 5.047, 19.633], [0.221, 9.924, 14.314], [7.123, 7.829, 14.755], [7.109, 0.052, 14.284], [5.348, 6.421, 15.108], [0.789, 9.834, 9.75], [4.694, 8.262, 16.787], [7.799, 3.29, 17.934], [1.296, 9.39, 12.97], [3.122, 4.11, 12.491], [3.066, 7.576, 14.646], [6.196, 1.313, 17.012], [9.24, 7.774, 16.47], [0.86, 9.106, 15.74], [7.88, 1.32, 12.456], [6.019, 4.555, 10.495], [1.018, 4.242, 16.155], [2.406, 8.066, 13.142]]}, "run_times": ["melt and quench of 2 cells with the learned potential PET-MAD, 64 runs (162 atoms): 2,434 to 6,188 s each on 4 vCPUs (AMD EPYC, Intel Xeon).", "r²SCAN relaxation, 128 runs (162 atoms): 106 to 1,242 s each on 16 vCPUs (AMD EPYC, Intel Xeon).", "HSE06 single point, 4 runs (162 atoms): 413 to 866 s each on 16 vCPUs (AMD EPYC, Intel Xeon)."]}